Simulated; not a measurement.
{"formula": "C12H13Cl3O", "space_group": "P2_1", "property": "effective masses", "method": {"name": "r²SCAN+rVV10 without spin–orbit coupling or phonons, as the bare bands' conductivity masses, averaged over each edge's carriers at 300 K", "program": "The DFT code and BoltzTraP2 26.3.1"}, "notes": ["A carrier's mass is the harmonic mean over directions.", "The distance to the next band is the least at one k-point, among the states within 0.1 eV of the edge.", "A density-of-states mass gives the effective density of states at 300 K, and can lie under the conductivity mass where a band isn't parabolic.", "Values are capped at 50 mₑ. A heavier mass is only rough, and the interpolation's noise can make it far too light.", "Coordinates of k are in the reciprocal axes of the conventional cell.", "The remaining notes are on the crystal's structure and ground state.", "In a crystal of molecules, the gap in r²SCAN+rVV10 was typically 35 to 45% narrower than by G₀W₀ in our tests."], "structure": {"cell": {"a": 9.88, "b": 6.217, "c": 10.765, "beta": 112.51}, "sites": [["C", "2a", 0.0092, 0, 0.3164], ["C", "2a", 0.1213, 0.8361, 0.3132], ["C", "2a", 0.1508, 0.4341, 0.7448], ["C", "2a", 0.2485, 0.5929, 0.7073], ["C", "2a", 0.2779, 0.9145, 0.3809], ["C", "2a", 0.2924, 0.1217, 0.0615], ["C", "2a", 0.3624, 0.2857, 0.1513], ["C", "2a", 0.3722, 0.9484, 0.0441], ["C", "2a", 0.3907, 0.7389, 0.3981], ["C", "2a", 0.4071, 0.5987, 0.7906], ["C", "2a", 0.4777, 0.4375, 0.8838], ["C", "2a", 0.4885, 0.773, 0.7737], ["H", "2a", 0.0364, 0.0459, 0.421], ["H", "2a", 0.1053, 0.6911, 0.3631], ["H", "2a", 0.1871, 0.4113, 0.8532], ["H", "2a", 0.1751, 0.1277, 0.0059], ["H", "2a", 0.2962, 0.0503, 0.325], ["H", "2a", 0.2877, 0.9747, 0.4795], ["H", "2a", 0.299, 0.4205, 0.1637], ["H", "2a", 0.3166, 0.8209, 0.9749], ["H", "2a", 0.3669, 0.5973, 0.4465], ["H", "2a", 0.3921, 0.6909, 0.3011], ["H", "2a", 0.4175, 0.3002, 0.8976], ["H", "2a", 0.4323, 0.8977, 0.7023], ["H", "2a", 0.5005, 0.7951, 0.4605], ["O", "2a", 0.1934, 0.708, 0.6093], ["Cl", "2a", 0.0215, 0.245, 0.2308], ["Cl", "2a", 0.0842, 0.7512, 0.1415], ["Cl", "2a", 0.1766, 0.1777, 0.6776]], "relaxed_in": "r²SCAN+rVV10", "starting_structure": "a measured one from the Crystallography Open Database"}, "values": {"electron_mass_mₑ": 4.7, "electron_masses_by_direction_mₑ": {"along b": 1.8, "along [101]": 15, "at 6° from [10−1]": "over 50"}, "electron_density_of_states_mass_mₑ": 6.4, "effective_density_of_conduction_states_at_300_K_per_cm3": 4e+20, "conduction_bottom_at": "zone-boundary point k = (0.5, 0, −0.5)", "distance_to_the_next_conduction_band_eV": 0.0, "hole_mass_mₑ": 33, "hole_masses_by_direction_mₑ": {"at 7° from [101]": 24, "along b": 36, "at 12° from [10−1]": 49}, "hole_density_of_states_mass_mₑ": 13, "effective_density_of_valence_states_at_300_K_per_cm3": 1.2e+21, "valence_top_at": "Γ", "distance_to_the_next_valence_band_eV": 0.0}, "ground_state": {"method": "r²SCAN+rVV10", "program": "dft", "energy_above_hull_meV_per_atom": 159, "magnetic_order": "none"}, "notes_on_the_results": {"notes": ["The conduction band comes within 0.02 eV of its bottom at Γ too.", "Electrons, whose edge lies at the zone-boundary point k = (0.5, 0, −0.5): 1.78 mₑ along b, 14.6 along [101] and 440 at 6° from [10−1], with a harmonic mean of 4.73. Their band comes within 0.02 eV of that edge at Γ, where the gap counts as direct. Their density-of-states mass, with all bands and valleys, is 6.36 mₑ. At the edge's own wavevector, the next band lies 0.06 eV higher. Among the states within 0.1 eV of the edge, that vertical distance falls to zero.", "The remaining notes are on the crystal's structure and ground state.", "Its volume ends 8% smaller than in the measured structure from which it began. The calculation leaves out thermal and zero-point expansion."], "on_the_method": {"known_error": "We have no test on crystals of molecules or on bands as narrow as its electrons' and holes', whose masses depend strongly on the functional, and whose real carriers often hop as small polarons."}}, "run_times": {"this_property": ["r²SCAN+rVV10 single point with band energies, 4 runs (58 atoms, 16 k-points): from 15 s (bands at 33 k-points) to 3.6 min (bands at 320 k-points) on 16 vCPUs, summing to 5.6 min.", "BoltzTraP2, band interpolation and Boltzmann transport (58 atoms, 8 bands, 163 irreducible k-points): 4 s on 4 vCPUs (AMD EPYC).", "Together these used 90 vCPU-minutes."]}}